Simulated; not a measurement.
{"formula": "Cu4Zr7S16", "space_group": "R3m", "property": "point defect", "of": {"defect": "Mg on Cu's site", "site": ["Cu", "3a", 0, 0, 0.2866]}, "method": {"name": "HSE06 supercell at one k-point, with the atoms held where r²SCAN left them after a search in PBEsol, and corrected for its size", "program": "VASP 6.6.1, with our DFT code for the band gap and the permittivities, and pydefect 0.10.1 for the correction"}, "notes": ["Only the nearest neighbours are listed, so longer bonds may be left out.", "A shallow level's depth isn't the hybrid's own, since the model takes its mass and permittivity from the study in r²SCAN.", "The remaining notes are on the crystal's structure and ground state.", "r²SCAN puts Cu's and Ag's filled d levels too high, so such a compound's gap is typically 0.6 to 1.1 eV too narrow, and can close."], "caution": "Some of these results are doubtful; see the notes after them.", "values": {"host_band_gap_eV": 1.09, "stable_charges": [1, 0], "transition_levels": [{"charges": "+1/0", "above_valence_band_eV": 1.09, "below_conduction_band_eV": 0.0, "kind": "shallow donor"}]}, "structure": {"cell": {"a": 7.424, "c": 35.788}, "sites": [["Cu", "3a", 0, 0, 0], ["Cu", "3a", 0, 0, 0.119], ["Cu", "3a", 0, 0, 0.2866], ["Cu", "3a", 0, 0, 0.6202], ["Zr", "3a", 0, 0, 0.8099], ["Zr", "9b", 0.1616, 0.8384, 0.3891], ["Zr", "9b", 0.1676, 0.8324, 0.8931], ["S", "3a", 0, 0, 0.1845], ["S", "3a", 0, 0, 0.4304], ["S", "3a", 0, 0, 0.6838], ["S", "3a", 0, 0, 0.9341], ["S", "9b", 0.1612, 0.8388, 0.7658], ["S", "9b", 0.1678, 0.8322, 0.2642], ["S", "9b", 0.1694, 0.8306, 0.0176], ["S", "9b", 0.1743, 0.8257, 0.5178]], "relaxed_in": "r²SCAN", "starting_structure": "a guess, made by putting other elements into another crystal's structure, and relaxing or resizing it with learned potentials"}, "ground_state": {"method": "r²SCAN", "program": "our DFT code", "energy_above_hull_meV_per_atom": 0, "magnetic_order": "none"}, "notes_on_the_results": {"notes": ["Charges from +1 to −1 were calculated, in a supercell of 81 atoms whose images lie 12.7 Å apart. There, at one mean-value k-point, away from Γ, VASP relaxed twelve defect structures with PBEsol, and then, with r²SCAN, the best at each charge that the defect held. A relaxation stops, often at its first step in the second functional, once it is predicted to gain under 4 meV more in the first or 8 meV in the second, and that gain is counted. One that runs out of steps may have up to 50 meV left. The size correction (after Kumagai and Oba) uses a static permittivity of 18 to 30 by axis, from our DFT code's perturbation theory with r²SCAN. That functional gives this crystal a direct gap of only 0.46 eV, so the permittivity is a rough one, from a coarse k-mesh that avoids the points of high symmetry. Of three sites it is on the one that is lowest at a charge of +1, by 0.76 and 0.88 eV in PBEsol. Its other charges were started only there, and on another site its levels may differ. Of the four sites that Cu has, only three were calculated.", "VASP then ran HSE06 on two of the defect's structures and on the perfect cell, with the atoms held. Those are the states that were stable in r²SCAN or might become so, and the hybrid hasn't tested any other charge. The valence-band top is the perfect cell's highest level, moved by r²SCAN's step from its k-point to the true top, and the gap of 1.1 eV is HSE06's by our DFT code.", "As the Fermi level rises through the gap, the defect's charge goes from +1 to 0. (+1/0) is shallow: no deeper state of its electron was found, and a hydrogen-like model with a calculated band mass of 0.37 free-electron masses binds it by under 0.01 eV. No negative state was found to be stable in the gap.", "Counting from the valence-band top, the study from r²SCAN's energies, in the same gap, has (+1/0) shallow, under 0.01 eV from the conduction-band bottom by a hydrogen-like model.", "At a charge of +1, it has 6 S at 2.57 to 2.62 Å, where Cu had 3 S at 2.30 Å, and lies 0.8 Å off the site.", "In HSE06 some of the charge is in a band at a charge of 0, so that state is left out.", "At a charge of −1 the extra electrons spread widely from each of the search's usual starting structures that settled in PBEsol, whose conduction band lies too low. So four distorted starting structures were relaxed again at a k-point where that band lies 0.13 eV higher. None gave a settled structure with those electrons localised in the gap. A DX centre isn't ruled out.", "These further numbers aren't settled. A state at a charge of 0 isn't counted, since some of the charge is in a band. If it is counted, then by HSE06's own states, at +1 and 0, (+1/0) lies 0.33 eV inside the conduction band. The energy of so spread an electron depends on the cell. At its one k-point, the perfect crystal's lowest empty level lies 0.43 eV above the conduction-band bottom, and the electron gains up to 0.08 eV by exchange with itself."], "on_the_method": {"known_error": "Twenty donors' levels were 0.13 eV from measured ones on average, but the eight deeper than 0.1 eV were 0.3 off and the worst 1.2."}}, "run_times": {"this_property": ["Our DFT code, r²SCAN single point (27 atoms, 25 k-points): 12 s on 4 vCPUs (AMD EPYC).", "Our DFT code, HSE06 single point (27 atoms, 32 k-points): 97 s on 32 vCPUs (Intel Xeon).", "Our DFT code, r²SCAN single point with band energies (27 atoms, 32 k-points, bands at 4 k-points): 12 s on 4 vCPUs (AMD EPYC).", "Our DFT code, r²SCAN DFPT permittivity and Born charges with their ground state (27 atoms, 25 k-points): 15 min on 16 vCPUs (AMD EPYC).", "Our DFT code, r²SCAN DFPT Γ-point phonons with their ground state (27 atoms, 25 k-points): 4.1 h on 16 vCPUs (Intel Xeon).", "pydefect, finite-size charge corrections, 12 runs: 2 to 3 s each on 4 vCPUs (AMD EPYC), summing to 27 s.", "Its runs, timed or not, include those on the perfect crystal, and the semilocal search for the defect's structures."]}}